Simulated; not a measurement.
{"formula": "MgAu2Bi", "space_group": "P4/mmm", "property": "Mössbauer parameters", "of": {"nucleus": "197Au"}, "method": {"name": "r²SCAN", "program": "dft", "known_error": "Those of linear gold(I) were 11 to 38% too small, and those of square-planar gold(III) up to 1.9 mm/s off, most of all where the measured one is near zero."}, "notes": ["Spin–orbit coupling is left out, which can move the gradients at and beside Au and Bi. In our tests it moved some heavy elements' by next to nothing, and Bi's in Bi₂Se₃ by over half.", "The line was fitted to shifts from −1.47 to +2.45 mm/s, so one outside that range may be further off."], "structure": {"cell": {"a": 3.45, "c": 7.007}, "sites": [["Mg", "1a", 0, 0, 0], ["Au", "2h", 0.5, 0.5, 0.2028], ["Bi", "1b", 0, 0, 0.5]], "relaxed_in": "r²SCAN", "starting_structure": "a calculated one from the Alexandria database"}, "values": {"sites": {"Au": {"isomer_shift_mm_per_s": null, "quadrupole_splitting_mm_per_s": -1.44, "Vzz_1e21_V_per_m2": -13.6, "asymmetry": 0, "Vzz_axis": "along c (towards a neighbouring Au)"}}}, "ground_state": {"method": "r²SCAN", "program": "dft", "energy_above_hull_meV_per_atom": 104, "magnetic_order": "none"}, "notes_on_the_results": {"notes": ["The parameters are for atoms at rest. Velocities are for the γ ray of 77.3 keV. The splitting has the sign of eQVzz, for the ground level's tabulated quadrupole moment Q of +547 mb (Stone, IAEA, INDC(NDS)-0833, 2021).", "At Au the isomer shift comes out as +3.52 mm/s.", "By Löwdin's projections in the DFT code, Au's d orbitals hold 9.79 electrons, and dxy + dx²−y² − (dxz + dyz)/2 − dz² is +0.03, with z along the axis of Vzz. These counts move charge from anions to cations, so they compare only between sites with like neighbours, and to about 0.03 electron. A positive imbalance makes Vzz more positive, but uneven p orbitals, which aren't counted, often outweigh it.", "The isomer shift is against a source in Pt, from the density at the nucleus by a straight line that is fitted to the measured shifts of 12 sites. It misses those by nearly a fifth of their range, so the shift isn't given as a value."]}, "run_times": {"this_property": ["r²SCAN single point with electric field gradients (4 atoms, 11,638 k-points): 56 s on 4 vCPUs (Intel Xeon).", "r²SCAN single point with electric field gradients on a coarser k-mesh as a check (4 atoms, 4,624 k-points): 49 s on 4 vCPUs (Intel Xeon).", "r²SCAN single point (4 atoms, 2,560 k-points): 23 s on 4 vCPUs (AMD EPYC).", "Together these used 8.5 vCPU-minutes."]}}